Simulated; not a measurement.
{"formula": "Zr2IrSi", "space_group": "Amm2", "property": "Mössbauer parameters", "of": {"nucleus": "193Ir"}, "method": {"name": "r²SCAN", "program": "dft", "known_error": "These runs use's own PAW data, which differ from the ground state's."}, "notes": ["Spin–orbit coupling is left out, which can move the gradients at and beside Ir. In our tests it moved some heavy elements' by next to nothing, and Bi's in Bi₂Se₃ by over half."], "values": {"sites": {"Ir": {"isomer_shift_mm_per_s": 2.11, "quadrupole_splitting_mm_per_s": 3.28, "Vzz_1e21_V_per_m2": 20.5, "asymmetry": 0.5, "Vzz_axis": "along b"}}}, "structure": {"cell": {"a": 3.918, "b": 3.738, "c": 10.125}, "sites": [["Zr", "2a", 0, 0, 0], ["Zr", "2b", 0.5, 0, 0.2853], ["Ir", "2a", 0, 0, 0.7282], ["Si", "2b", 0.5, 0, 0.5652]], "relaxed_in": "r²SCAN", "starting_structure": "a calculated one from the Alexandria database"}, "ground_state": {"method": "r²SCAN", "program": "dft", "energy_above_hull_meV_per_atom": 59, "magnetic_order": "none"}, "notes_on_the_results": {"notes": ["The parameters are for atoms at rest. Velocities are for the γ ray of 73 keV. The splitting has the sign of eQVzz, for the ground level's tabulated quadrupole moment Q of +751 mb (Stone, IAEA, INDC(NDS)-0833, 2021).", "By Löwdin's projections in the DFT code, Ir's d orbitals hold 8.00 electrons, and dxy + dx²−y² − (dxz + dyz)/2 − dz² is −0.10, with z along the axis of Vzz. These counts move charge from anions to cations, so they compare only between sites with like neighbours, and to about 0.03 electron. A positive imbalance makes Vzz more positive, but uneven p orbitals, which aren't counted, often outweigh it.", "The isomer shift is against Ir metal, from the density at the nucleus by a straight line that is fitted to the measured shifts of 7 sites. So few sites make the known error itself unsure, and five of them are complex ions, which we calculated in salts of our own choice."]}, "run_times": {"this_property": ["r²SCAN single point with electric field gradients (4 atoms, 13,440 k-points): 5.2 min on 4 vCPUs (Intel Xeon).", "r²SCAN single point with electric field gradients on a coarser k-mesh as a check (4 atoms, 5,400 k-points): 1.7 min on 4 vCPUs (Intel Xeon).", "r²SCAN single point (4 atoms, 2,880 k-points): 33 s on 4 vCPUs (AMD EPYC).", "Together these used 30 vCPU-minutes."]}}